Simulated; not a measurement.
{"step": "TiCpCl3* + SiI3* → TiCpCl2* + SiClI3*", "abbreviations": {"Cp": "cyclopentadienyl, C5H5"}, "face": "C54-TiSi₂(131)", "about": "Part of a network of reactions for the thermal atomic layer deposition of TiSi2 on itself. The slab was cut from the crystal at rev-vdW-DF2's lattice (a = 4.805, b = 8.267, c = 8.541 Å), and is 7.5 Å thick, with its lowest 50% of atoms held and Si and Ti outermost. In rev-vdW-DF2 its surface energy is 10% above that of the lowest face that was tried, (111), at chemical potentials midway between those of the film's equilibria with its two neighbouring solids. In rev-vdW-DF2's tests of this slab with Cl, CO and an adatom, a finer k-mesh than the energies' moved an energy of adsorption by up to 0.01 eV (0.8%), a wider cell (where the site was the same) by 0.008 eV (0.5%), and more held layers by 0.01 eV (0.7%), where the percentages are of those energies' mean size. By rev-vdW-DF2's static energies this ending would take up more Si even at the film's Si-poor limit, so a lone fragment here binds to a face that would probably be partly covered. The film is taken to be this form of the crystal, though it may grow in another, or be amorphous.", "method": "Plane-wave PAW DFT in our DFT code. rev-vdW-DF2 made the structures and vibrations, from starts that learned potentials proposed, and r²SCAN+rVV10, optB88-vdW and RPBE are single points on those structures. optB88-vdW is close kin to rev-vdW-DF2, so their agreement shows little, and RPBE has no dispersion, so it binds large fragments too weakly. A star marks what is adsorbed. Each fragment is alone in its cell on a clean face, where a film that grows is crowded and rough. Energies are electronic, with no zero-point energy unless they say so. The slab is Ti40Si80, with its lowest 60 atoms held, in a cell of 1.84 nm² by 25 Å, with a dipole correction. Its k-mesh is 2×2 shifted for structures and 3×3 for energies, which are extrapolated from a Gaussian smearing of 0.2 eV. Each energy had a search for lower electronic states. rev-vdW-DF2's also tested for a magnet, and the other methods have spin only where it found one. Wavenumbers are with the slab held still, so by the reduced mass the stretch of a bond to one of its atoms is too low, by up to about half where that atom is much the lighter. Reactants and products are each at their lowest found, and apart, from runs that aren't among those timed here. For a metal complex that any cycle doses, a whole silane, H2, O2, O3 and N2O, that is only among the forms in which it lands from the gas. Atoms count as bonded within 1.22 times the sum of their covalent radii plus 0.1 Å, and hollows of different stacking aren't told apart.", "search": "The learned potential PET-MAD began 36 scans and 80 guesses with the bonds half made, and refined the lowest, which it also tried at 24 other places. Another learned potential climbed from 32 copies of the lowest tops. DFT tried 2 of the lowest paths, and a lower one may exist. Moves between sites and conformers are taken to be faster than the step. One calculator jumped between all these structures, which is the likely cause of any warning on its trajectory's energy.", "known_errors": ["Against 15 barriers of small molecules on Ru, Rh, Ir and NiAl, derived from measurements (three are those of functionals that match molecular beams, one of them RPBE), the mean absolute error was 0.41 eV (46% of the mean size) in rev-vdW-DF2, 0.50 (55%) in r²SCAN+rVV10, 0.35 (39%) in optB88-vdW and 0.16 (18%) in RPBE. On average rev-vdW-DF2 put the 7 from the gas 0.56 eV (77%) too low, the 5 splittings on the surface 0.29 eV (31%) too low and the 3 recombinations 0.28 eV (22%) too high. In rev-vdW-DF2, 29 differences between them of over 0.2 eV (0.87 on average) were 58% off, and 86% had the right sign. So rev-vdW-DF2 missed our pass mark (0.2 eV and 25%, with differences under 50% off and 85% right in sign). RPBE met it. Trends between faces are barely tested. No measured case had a halogen, a precursor or a large ligand, or was on Mo or a silicide.", "In all 26 whole reactions that were checked against tabulated enthalpies (of metal halides, carbonyls and RuO₄), all four methods put the way from the gaseous precursor to the film too far uphill, by a mean 1.6 to 1.9 eV a molecule (47% to 57% of the mean size). Their spread doesn't show this error, and how it's shared among the steps is unknown.", "A random 162 steps were searched again on PET-MAD alone, about three times as hard and from another seed. In rev-vdW-DF2 its top was over 0.1 eV lower (about 14% of a typical barrier) in 24, and that much higher in 11. Only 10 of the lower ones were converged saddles that lead to the products, and those were at most 0.5 eV lower.", "As a test of the program alone, VASP made r²SCAN+rVV10 single points on the same structures for 1099 steps of smaller fragments without spin. Its barriers differed from our DFT code's by a mean 0.004 eV (0.6% of their mean size), and by at most 0.03."], "outcome": "On the lowest proposed path DFT couldn't converge this step's saddle, so the barrier is only an estimate, which may be too high or too low. The top is no stationary point: DFT relaxed it with its reacting coordinates held where PET-MAD's path was highest, and with springs on any other bond within the adsorbate that was about to part. ", "in_rev-vdW-DF2": {"apart": {"TiCpCl3*": "Ti to 2 Si and 2 Ti; Cl to 1 Ti (×3)", "SiI3*": "I to 1 Ti (×2); Si to 1 Si and 2 Ti", "TiCpCl2*": "Ti to 3 Si and 2 Ti; Cl to 1 Ti (×2)"}, "at_the_top": {"bonds_to_the_slab_Å": {"Ti1–Si(s)": [2.48], "Ti1–Ti(s)": [3.21], "Cl12–Ti(s)": [2.58, 2.7], "Cl13–Ti(s)": [2.46], "Cl14–Ti(s)": [2.62], "I15–Ti(s)": [2.92], "Si16–Si(s)": [2.44], "I18–Ti(s)": [2.87, 2.99]}, "own_bonds_Å": {"Ti1–C2": 2.35, "Ti1–C4": 2.36, "C2–C4": 1.42, "Ti1–C6": 2.38, "C4–C6": 1.42, "Ti1–C8": 2.38, "C6–C8": 1.42, "Ti1–C10": 2.36, "C2–C10": 1.42, "C8–C10": 1.42, "Ti1–Cl13": 2.39, "Ti1–Cl14": 2.34, "Cl12–Si16": 2.5, "I15–Si16": 2.77, "Si16–I17": 2.55, "Si16–I18": 2.9}, "bader_charge_e": -1.39, "bader_charges_e": {"Ti1": 1.53, "C2": -0.15, "C4": -0.14, "C6": -0.12, "C8": -0.14, "C10": -0.15, "Cl12": -0.69, "Cl13": -0.65, "Cl14": -0.66, "I15": -0.4, "Si16": 0.7, "I17": -0.4, "I18": -0.45}, "work_function_eV": {"clean": 4.37, "with_it": 4.45}, "d_band_centre_of_the_bonded_atoms_when_clean_eV": 1.1, "largest_move_of_a_slab_atom_Å": 0.21, "wavenumbers_cm-1": "57i 4i 26 35 41 47 53 55 62 68 72 87 93 98 101 145 149 153 159 181 192 205 209 224 264 279 315 325 341 388 590 594 796 796 822 826 829 891 907 1004 1012 1050 1055 1125 1248 1357 1361 1421 1429 3122 3128 3137 3142 3151", "structure_Å": "Ti1 0.00 0.00 2.33; C2 0.75 1.05 4.29; H3 0.24 1.94 4.64; C4 0.42 -0.29 4.63; H5 -0.39 -0.60 5.28; C6 1.32 -1.14 3.94; H7 1.32 -2.23 3.97; C8 2.20 -0.34 3.18; H9 3.00 -0.69 2.53; C10 1.85 1.02 3.39; H11 2.34 1.88 2.95; Cl12 -0.05 3.01 1.80; Cl13 -2.33 0.52 2.40; Cl14 -0.66 -2.21 1.95; I15 -2.28 5.45 2.74; Si16 0.46 5.40 2.34; I17 2.03 4.98 4.31; I18 0.68 8.29 2.19; Ti(s) -2.28 -0.34 0.10; Si(s) 0.53 0.40 -0.06; Ti(s) 1.05 2.85 -0.54; Ti(s) -1.59 4.43 0.09; Ti(s) 0.34 -2.06 -0.46; Si(s) 1.11 5.34 -0.02; Ti(s) 1.74 7.73 -0.55; Ti(s) -0.84 9.31 -0.02"}}, "notes": ["SiClI3* has no energy, as it relaxed to SiCl* + 3 I*.", "Whatever has over nine atoms other than H is in a wider cell than the rest. Each energy is taken against its own cell's clean slab."], "run_times": ["a search for a fragment's poses with the learned potential PET-MAD (134 atoms): 2,296 s on 16 vCPUs (Intel Xeon).", "a search for a step's saddles with the learned potential PET-MAD (138 atoms): 6,487 s on 16 vCPUs (AMD EPYC).", "rev-vdW-DF2 search for a saddle and its ends in our DFT code, with the learned potential PET-MAD choosing the steps, 2 runs (138 atoms): 2,073 to 13,081 s each on 16 vCPUs (AMD EPYC, Intel Xeon).", "rev-vdW-DF2 relaxation of a slab in our DFT code (120 atoms): 102 s on 16 vCPUs (AMD EPYC).", "rev-vdW-DF2 single point on a slab in our DFT code, with a search for lower electronic states, 2 runs (120 atoms): 82 to 512 s each on 16 vCPUs (AMD EPYC, Intel Xeon).", "r²SCAN+rVV10 single point on a slab in our DFT code, with a search for lower electronic states, 2 runs (120 to 138 atoms): 284 to 370 s each on 16 vCPUs (AMD EPYC).", "optB88-vdW single point on a slab in our DFT code, with a search for lower electronic states, 2 runs (120 to 138 atoms): 191 to 238 s each on 16 vCPUs (Intel Xeon).", "RPBE single point on a slab in our DFT code, with a search for lower electronic states, 2 runs (120 to 138 atoms): 67 to 95 s each on 16 vCPUs (AMD EPYC).", "searches for saddles and their ends with a learned potential, and not DFT (138 atoms): 32 s on one shared H100.", "rev-vdW-DF2 single point on a slab in our DFT code, with a search for lower electronic states (138 atoms): 716 s on 32 vCPUs (Intel Xeon).", "rev-vdW-DF2 force constants of an adsorbate by finite differences in our DFT code, 3 runs (138 atoms): 1,781 to 6,499 s each on 16 vCPUs (Intel Xeon)."]}